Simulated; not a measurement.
{"formula": "Pd4Au2Zn3", "space_group": "C2/m", "property": "orbital make-up of the electronic states", "method": {"name": "r²SCAN, with Löwdin's projections of the states", "program": "our DFT code", "known_error": "In our tests on 61 crystals, our DFT code and VASP agreed within 0.05 eV on a centre and 1 point on a share nine times in ten, but another choice of orbitals often changes a share by 10 to 60% of itself, and typically moves a centre by 0.1 eV, or by 0.3 for an early metal's d and 0.7 for a metal's p."}, "notes": ["Our DFT code projects the states on free atoms' orbitals, made orthogonal by Löwdin's method, and our own script averages over energy, so counts and shares are approximate.", "A shell's centre is the mean energy of the middle 80% of its filled states, over all its element's atoms, and its marks are the means around their 10% and 90% points. Its count includes its share of the bonds, so a formally empty shell has one too.", "In our tests against measurement (in arXiv:1505.05245 and arXiv:2007.11150), r²SCAN put the d states of Zn and Cd 1.6 to 3.2 eV too high.", "Energies are from the Fermi level, and states are counted down to −12 eV, or −17 for Zn 3d. A shell may have gaps between its marks, so its centre is a mean and needn't be a level. Weight in a distant band can pull a mark far out, and the centre too.", "Densities of states are of both spins, and are converged to about 5%, except beside narrow peaks and in dips. Those at the Fermi level are averaged over about 0.1 eV, so beside a steep edge they take in its tail.", "These states are calculated without spin–orbit coupling, which would split Au 5d."], "caution": "Some of these results are doubtful; see the notes after them.", "values": {"filled_shells": {"Pd 4d": {"electrons_per_atom": 9.5, "centre_eV": -2.65, "lower_mark_eV": -4.8, "upper_mark_eV": -1.2}, "Au 5d": {"electrons_per_atom": 9.8, "centre_eV": -4.76, "lower_mark_eV": -6.6, "upper_mark_eV": -2.6}, "Zn 3d": {"electrons_per_atom": 10.0, "centre_eV": -7.34, "lower_mark_eV": -7.8, "upper_mark_eV": -6.4}}, "states_at_the_fermi_level_per_eV_per_atom": 0.32, "mean_states_per_eV_per_atom_in_ranges_from_the_fermi_level": {"−1.5 to 0 eV": 0.73, "−0.3 to 0 eV": 0.33, "0 to 0.3 eV": 0.3, "0 to 1.5 eV": 0.28}, "shares_at_the_fermi_level_percent": {"Pd 4d": 34, "Au 5d": 6, "Zn 3d": 1, "the rest": 60}, "states_at_the_fermi_level_per_eV_per_atom_of_its_element": {"Pd 4d": 0.24, "Au 5d": 0.082, "Zn 3d": 0.008}}, "structure": {"cell": {"a": 13.568, "b": 2.888, "c": 9.507, "beta": 133.92}, "sites": [["Pd", "4i", 0.0332, 0, 0.3867], ["Pd", "4i", 0.3525, 0, 0.0237], ["Au", "4i", 0.3236, 0, 0.6831], ["Zn", "2a", 0, 0, 0], ["Zn", "4i", 0.3353, 0, 0.2905]], "relaxed_in": "r²SCAN", "starting_structure": "a calculated one from the Alexandria database"}, "ground_state": {"method": "r²SCAN", "program": "our DFT code", "energy_above_hull_meV_per_atom": 60, "magnetic_order": "none"}, "notes_on_the_results": {"notes": ["Within 1.5 eV of the Fermi level the density of states, per eV and atom and averaged over about 0.1 eV, is highest (1.87) at the lower end of that range. Within 1.5 eV of the Fermi level it is lowest (0.24) at +1.15 eV.", "The rest of the states lies in shells that aren't named, such as most elements' outer s, or in no orbital, as between the atoms. At the Fermi level it is so large that the named shells are a poor description. Most metals' empty p shells aren't projected on, so their neighbours' counts and shares take in part of that weight."]}, "run_times": {"this_property": ["Our DFT code, r²SCAN single point with density of states (9 atoms, 13×13×13 k-mesh, 24×24×24 k-mesh for the density of states): 4.2 min on 16 vCPUs (AMD EPYC)."]}}